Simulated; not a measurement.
{"formula": "LaI3", "space_group": "Cmcm", "property": "surface energy and band edges", "of": {"face": "(0 0 1)", "termination": "I, with LaI at 1.87 Å beneath it as cut"}, "method": {"name": "r²SCAN+rVV10 on a slab, with HSE06 for the band edges that are marked so", "program": "dft", "known_error": "In our tests on ten faces, ionisation energies were on average 0.4 eV off in HSE06 and 0.8 in r²SCAN, and up to 1.1 and 1.7 too low (MgO), and seven faces' affinities 0.3 and 0.4 eV off on average, and up to 0.9 and 1.2; the surface energy is untested."}, "notes": ["Layers, chains or molecules can stay where the learned potential left them, with forces under the limit, so the outer atoms' moves are unsure.", "The cut breaks 6.4 La–I (3.46 Å) bonds per nm², for the two new faces together.", "The slab is bare and stoichiometric. A learned potential (PET-OMat) chose its cut and starting positions, from which r²SCAN+rVV10 relaxed it, with its middle held. A reconstruction may have been missed.", "The remaining notes are on the crystal's structure and ground state.", "The gap of a halide in r²SCAN+rVV10 is typically 25 to 35% too narrow, by our tests.", "With spin–orbit coupling a gap in r²SCAN+rVV10 is usually too narrow, so it needn't be nearer the real one than the gap without."], "values": {"surface_energy_J_per_m2": 0.21, "ionisation_energy_eV": 6.41, "electron_affinity_eV": 4.25, "ionisation_energy_hse06_eV": 6.73, "electron_affinity_hse06_eV": 4.08, "gap_at_face_eV": 2.16, "tensile_surface_stress_averaged_over_directions_N_per_m": 0.5, "outer_atoms_move_out_from_slab_middle_A": {"I": 0.1}}, "structure": {"cell": {"a": 4.43, "b": 14.004, "c": 10.072}, "sites": [["La", "4c", 0, 0.243, 0.25], ["I", "4c", 0, 0.5789, 0.25], ["I", "8f", 0, 0.144, 0.5645]], "relaxed_in": "r²SCAN+rVV10", "starting_structure": "a calculated one from the Materials Project", "slab": {"atoms": 24, "thickness_A": 30.2, "surface_cell": {"a": 4.43, "b": 7.34, "gamma": 72.4}}}, "ground_state": {"method": "r²SCAN+rVV10", "program": "dft", "energy_above_hull_meV_per_atom": 0, "magnetic_order": "none"}, "notes_on_the_results": {"notes": ["The values leave out spin–orbit coupling, which takes the crystal's gap from 2.16 to 1.94 eV, and can move both band edges."]}, "run_times": {"this_property": ["The learned potential PET-OMat, first guess at the structure, which DFT may not use (8 atoms): 10 s on 4 vCPUs (AMD EPYC).", "The learned potential PET-OMat, screening and relaxations of candidate slabs, 3 runs (at most 128 atoms): from 30 s (1 face) to 2.9 min (13 faces) on 16 vCPUs (AMD EPYC), summing to 4.7 min.", "r²SCAN+rVV10 relaxation in a fixed cell, 6 runs (cell with vacuum): from 12 s (16 atoms, 16 k-points, 4 steps) to 35 s (32 atoms, 8 k-points, 4 steps) on 16 vCPUs (AMD EPYC), summing to 2.0 min.", "r²SCAN+rVV10 single point, 9 runs: from 7 s (8 atoms, 45 k-points) to 35 s (24 atoms, 10 k-points, cell with vacuum) on 4 vCPUs (AMD EPYC), summing to 2.7 min.", "r²SCAN+rVV10 single point, 3 runs (cell with vacuum): from 12 s (24 atoms, 15 k-points) to 35 s (32 atoms, 10 k-points) on 16 vCPUs, summing to 67 s.", "r²SCAN+rVV10 single point with band energies, 3 runs (cell with vacuum): from 29 s (24 atoms, 15 k-points, bands at 32 k-points) to 56 s (32 atoms, 10 k-points, bands at 24 k-points) on 16 vCPUs (AMD EPYC), summing to 2.0 min.", "r²SCAN+rVV10 single point with band energies, 2 runs (8 atoms, bands at 1 k-point): 7 s (45 k-points) and 7 s (24 k-points) on 4 vCPUs (AMD EPYC).", "HSE06 single point with band energies (8 atoms, 45 k-points, bands at 1 k-point): 27 s on 16 vCPUs (AMD EPYC).", "HSE06 single point, 3 runs (cell with vacuum): from 30 s (16 atoms, 6 k-points) to 45 s (24 atoms, 3 k-points) on 16 vCPUs (AMD EPYC), summing to 1.9 min.", "Together these used 3.4 vCPU-hours.", "These runs were for 3 cuts of its faces together."]}}